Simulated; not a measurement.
{"formula": "Bi4O5Br2", "space_group": "P2_1", "property": "relaxed structure and formation energy", "method": {"name": "r²SCAN", "program": "dft", "known_error": "On oxides and halides in our tests, it missed measured formation enthalpies by 0.07 eV per atom and volumes by 1% on average. Its competing phases and elements may have used any of our builds. Put on one zero, their energies agreed within 0.13 meV per atom in nine of ten, but about one magnetic run in fifty ended in another state."}, "notes": ["The values with spin–orbit coupling rest on a further run, with no atom moved. All the others leave it out. In our tests on four compounds of Pb, formation energies lay 0.12 eV per atom below measured enthalpies on average without the coupling, and 0.03 below with it.", "The hull is built from a list of measured and predicted phases of these elements, in the same method. Most of those were relaxed by a learned potential and then loosely by DFT, which in a few left the potential's cell as it was.", "Without spin–orbit coupling, which lowers free atoms of Tl, Pb, Bi and Po, the cohesive energy is too high.", "A label such as Bi1 counts that element's sites, in the structure's order.", "The formation energy is relative to rhombohedral Bi, O₂ molecules and solid Br₂.", "With spin–orbit coupling a gap in r²SCAN is usually too narrow, so it needn't be nearer the real one than the gap without."], "caution": "Some of these results are doubtful; see the notes after them.", "values": {"formation_energy_eV_per_atom": -1.297, "energy_above_hull_meV_per_atom": 0, "cohesive_energy_eV_per_atom": 3.66, "band_gap_eV": 3.12, "gap_is_direct": false, "least_direct_gap_eV": 3.17, "density_g_per_cm3": 7.93, "volume_Å3_per_atom": 20.49, "magnetic_order": "none", "formation_energy_with_spin_orbit_eV_per_atom": -1.134, "band_gap_with_spin_orbit_eV": 2.73, "least_direct_gap_with_spin_orbit_eV": 2.77, "dimensions_of_bonding": 3, "is_polar": true, "nearest_neighbours_Å": {"Bi–O": 2.08, "Bi–Br": 3.1}, "neighbours": {"Bi1": "7 O (6 at 2.17 to 2.67 and 1 at 3.03 Å) and 1 Br at 3.33 Å", "Bi2": "6 O at 2.18 to 2.70 Å and 1 Br at 3.25 Å [1 more O at 3.14 Å]", "Bi3": "3 O (2 at 2.10 and 1 at 2.11 Å), 4 Br at 3.37 to 3.65 Å and 1 Bi at 3.64 Å [2 more Br at 4.26 to 4.38 Å]", "Bi4": "5 O (3 at 2.17 to 2.24 and 2 at 2.62 to 2.67 Å), 3 Br (1 at 3.14, 1 at 3.50 and 1 at 3.60 Å) and 4 Bi at 3.61 to 3.78 Å", "Bi5": "5 O at 2.17 to 2.67 Å, 3 Br (1 at 3.10, 1 at 3.64 and 1 at 3.70 Å) and 4 Bi at 3.61 to 3.76 Å [1 more O at 3.59 Å]", "Bi6": "3 O (1 at 2.08 and 2 at 2.11 Å), 3 Br (1 at 3.37, 1 at 3.58 and 1 at 3.60 Å) and 1 Bi at 3.58 Å [1 more Br at 3.79 Å]", "Bi7 and Bi8": "4 O at 2.21 to 2.30 Å and 4 Br at 3.36 to 3.50 Å [more Br from 4.16 Å]", "O1 and O6": "3 Bi at 2.10 to 2.38 Å", "O2 and O7": "4 Bi (2 at 2.17 to 2.21 and 2 at 2.49 to 2.70 Å, the nearest two 114 to 116° apart)", "O3, O8, O9 and O10": "4 Bi (3 at 2.17 to 2.31 and 1 at 2.62 to 2.69 Å)", "O4": "4 Bi (2 at 2.10 to 2.11, 1 at 2.52 and 1 at 3.03 Å, the nearest two 130° apart)", "O5": "3 Bi (1 at 2.08, 1 at 2.11 and 1 at 2.56 Å, the nearest two 130° apart)", "Br1": "5 Bi at 3.14 to 3.65 Å", "Br2 and Br4": "7 Bi at 3.36 to 3.64 Å", "Br3": "5 Bi at 3.10 to 3.79 Å"}, "lowest_mixture_of_other_formulas": [{"formula": "Bi24O31Br10", "space_group": "P1", "share_of_atoms": 0.844, "formation_energy_eV_per_atom": -1.3, "structure_is_from": "the Materials Project"}, {"formula": "BiOBr", "space_group": "P4/nmm", "share_of_atoms": 0.156, "formation_energy_eV_per_atom": -1.242, "structure_is_from": "the Materials Project"}], "energy_above_that_mixture_meV_per_atom": -6}, "measured": ["Measured at an unlisted temperature: a = 10.830 Å, b = 5.614 Å, c = 14.506 Å and β = 97.66° (Zeitschrift für Kristallographie 217, 256, 2002; COD 8104105). The relaxed volume is 3.1% larger. In the measured cell, the relaxed fractional coordinates put every atom within 0.17 Å of its measured place.", "Measured on Bi4O5Br2 (monoclinic, P21): band gap 2.27 eV (powder, nanostructure, UV-Vis diffuse reflectance).", "Measured: volume 19.79 Å³/atom (diffraction).", "Measured: volume 19.86 Å³/atom (diffraction)."], "structure": {"cell": {"a": 10.986, "b": 5.661, "c": 14.647, "beta": 98.23}, "sites": [["Bi", "2a", 0.0659, 0, 0.2185], ["Bi", "2a", 0.0961, 0.0262, 0.9558], ["Bi", "2a", 0.144, 0.9175, 0.6964], ["Bi", "2a", 0.2241, 0.4384, 0.3707], ["Bi", "2a", 0.2341, 0.4694, 0.1156], ["Bi", "2a", 0.288, 0.42, 0.849], ["Bi", "2a", 0.4074, 0.9293, 0.2937], ["Bi", "2a", 0.4226, 0.9269, 0.5428], ["O", "2a", 0.0423, 0.3701, 0.2907], ["O", "2a", 0.0772, 0.7065, 0.0898], ["O", "2a", 0.0805, 0.205, 0.0955], ["O", "2a", 0.1517, 0.1658, 0.804], ["O", "2a", 0.1526, 0.668, 0.8041], ["O", "2a", 0.1946, 0.3809, 0.964], ["O", "2a", 0.2481, 0.6905, 0.2635], ["O", "2a", 0.252, 0.1778, 0.2601], ["O", "2a", 0.4238, 0.686, 0.4204], ["O", "2a", 0.4219, 0.1674, 0.4198], ["Br", "2a", 0.1143, 0.9008, 0.4449], ["Br", "2a", 0.2835, 0.4218, 0.6188], ["Br", "2a", 0.3732, 0.9064, 0.0552], ["Br", "2a", 0.4484, 0.9228, 0.7741]], "relaxed_in": "r²SCAN", "before_relaxation": {"source": "a measured one from the Crystallography Open Database", "space_group": "P2_1", "cell": {"a": 10.83, "b": 5.614, "c": 14.506, "beta": 97.66}, "sites": [["Bi", "2a", 0.0643, 0, 0.2191], ["Bi", "2a", 0.0976, 0.0291, 0.9529], ["Bi", "2a", 0.1496, 0.9292, 0.6955], ["Bi", "2a", 0.2199, 0.4472, 0.3727], ["Bi", "2a", 0.2351, 0.4693, 0.1153], ["Bi", "2a", 0.2927, 0.4344, 0.8495], ["Bi", "2a", 0.4075, 0.9395, 0.2931], ["Bi", "2a", 0.4211, 0.9351, 0.5437], ["O", "2a", 0.041, 0.3845, 0.2894], ["O", "2a", 0.066, 0.7115, 0.096], ["O", "2a", 0.085, 0.2095, 0.0922], ["O", "2a", 0.156, 0.1795, 0.8042], ["O", "2a", 0.167, 0.6815, 0.806], ["O", "2a", 0.194, 0.3965, 0.9613], ["O", "2a", 0.243, 0.6995, 0.267], ["O", "2a", 0.26, 0.1885, 0.257], ["O", "2a", 0.417, 0.7045, 0.422], ["O", "2a", 0.421, 0.1745, 0.42], ["Br", "2a", 0.1095, 0.9146, 0.4463], ["Br", "2a", 0.2825, 0.4348, 0.6176], ["Br", "2a", 0.3759, 0.9161, 0.0533], ["Br", "2a", 0.4513, 0.9358, 0.7752]]}}, "notes_on_the_results": {"notes": ["DFT reaches this structure both by itself and after a learned potential has taken the relaxation's first steps. No distortion of lower symmetry was looked for, except any that an order of spins or orbitals brings, so the crystal may be unstable against one.", "Through its 3 to 7 O and 1 to 4 Br, each Bi shares faces with 1 to 5 Bi, edges with 4 to 8 Bi, and corners with 3 to 9 Bi.", "Learned potentials relaxed some other structures of this formula and put them higher, and DFT didn't calculate them. The nearest is in space group P2_1/c, and is estimated to lie about 70 meV per atom higher.", "The relaxed crystal is itself among the listed phases, one from the Materials Project, and the Materials Project or the COD lists a sample in its space group.", "No moments survive from a start with parallel spins.", "The band gap is indirect, from a point near k = (0, 0.4, 0) to the zone-boundary point k = (0.5, 0, −0.5). The least direct gap lies at the zone-boundary point k = (0.5, 0, −0.5). Here k is in the reciprocal axes of the conventional cell.", "Its band edges weren't searched for again with spin–orbit coupling, so its gap with that may be too wide.", "Without spin–orbit coupling, a wide gap in r²SCAN of an oxide of Bi is typically within about 10% of the measured edge of absorption."]}, "run_times": {"relaxation_and_ground_state": ["The learned potential PET-MAD, first guess at the structure, which DFT may not use (44 atoms): 18 s on 4 vCPUs (AMD EPYC).", "r²SCAN single point, 2 runs (44 atoms, 12 k-points, spin-polarised): 22 to 24 s each on 16 vCPUs (AMD EPYC).", "r²SCAN single point (44 atoms, 8 k-points): 26 s on 4 vCPUs (AMD EPYC).", "r²SCAN relaxation, 3 runs (44 atoms): from 19 s (8 k-points, 8 steps) to 50 s (12 k-points, 9 steps) on 16 vCPUs (AMD EPYC), summing to 1.8 min.", "r²SCAN single point with band energies, 3 runs (44 atoms, 12 k-points): from 43 s (bands at 20 k-points) to 70 s (bands at 47 k-points) on 16 vCPUs (AMD EPYC), summing to 2.9 min.", "r²SCAN+SOC single point with band energies (44 atoms, 8 k-points, bands at 14 k-points): 1.7 min on 16 vCPUs (AMD EPYC).", "Together these used 1.9 vCPU-hours."]}}